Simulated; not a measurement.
{"formula": "V3MnRu2", "space_group": "P4/mmm", "property": "relaxed structure and formation energy", "method": {"name": "r²SCAN", "program": "dft", "known_error": "On magnetic metals in our tests, it missed measured formation enthalpies by 0.08 eV per atom and volumes by 2% on average. Its competing phases and elements may have used any of our builds. Put on one zero, their energies agreed within 0.13 meV per atom in nine of ten, but about one magnetic run in fifty ended in another state."}, "notes": ["A learned potential took the relaxation's first steps, and DFT finished it. No distortion of lower symmetry was looked for, except any that an order of spins or orbitals brings, so the crystal may be unstable against one.", "The hull is built from a list of measured and predicted phases of these elements, in the same method. Most of those were relaxed by a learned potential and then loosely by DFT, which in a few left the potential's cell as it was.", "In our tests the cohesive energies of 22 transition metals missed by 0.4 eV per atom on average, and a compound carries its elements' errors in proportion.", "The states at the Fermi level are averaged over about 0.1 eV.", "A label such as V1 counts that element's sites, in the structure's order.", "The formation energy is relative to bcc V, antiferromagnetic δ-Mn (lower in r²SCAN than its usual form) and hcp Ru.", "Our list of phases has no other structure of this formula, so none was compared.", "r²SCAN can give a metal moments that are too large, or that the real one lacks, and can choose the wrong order."], "structure": {"cell": {"a": 2.986, "c": 8.942}, "sites": [["V", "1a", 0, 0, 0], ["V", "2g", 0, 0, 0.3385], ["Mn", "1d", 0.5, 0.5, 0.5], ["Ru", "2h", 0.5, 0.5, 0.1674]], "relaxed_in": "r²SCAN", "before_relaxation": {"source": "a calculated one from the Alexandria database", "space_group": "P4/mmm", "cell": {"a": 2.947, "c": 9.012}, "sites": [["V", "1a", 0, 0, 0], ["V", "2g", 0, 0, 0.3474], ["Mn", "1d", 0.5, 0.5, 0.5], ["Ru", "2h", 0.5, 0.5, 0.173]]}}, "values": {"formation_energy_eV_per_atom": -0.279, "energy_above_hull_meV_per_atom": 48, "cohesive_energy_eV_per_atom": 5.25, "band_gap_eV": 0.0, "states_at_fermi_level_per_eV_per_atom": 0.85, "unenhanced_sommerfeld_coefficient_mJ_per_K2_per_mol_of_atoms": 2.01, "density_g_per_cm3": 8.54, "volume_Å3_per_atom": 13.29, "magnetic_order": "ferrimagnetic", "kind_of_order_is_decided_in_this_method": true, "net_moment_μB_per_formula_unit": 0.96, "dimensions_of_bonding": 3, "is_polar": false, "nearest_neighbours_Å": {"V–Mn": 2.56, "V–Ru": 2.59}, "neighbours": {"V1": "8 Ru at 2.59 Å and 6 V (4 at 2.99 and 2 at 3.03 Å)", "V2": "4 Mn at 2.56 Å, 4 Ru at 2.61 Å and 6 V (1 at 2.89, 4 at 2.99 and 1 at 3.03 Å)", "Mn": "8 V at 2.56 Å, 2 Ru at 2.97 Å and 4 Mn at 2.99 Å", "Ru": "8 V (4 at 2.59 and 4 at 2.61 Å), 1 Mn at 2.97 Å and 5 Ru at 2.99 Å"}, "lowest_mixture_of_other_formulas": [{"formula": "V2Ru", "space_group": "I4/mmm", "share_of_atoms": 0.4, "formation_energy_eV_per_atom": -0.374, "structure_is_from": "OQMD"}, {"formula": "V2MnRu3", "space_group": "P4/mmm", "share_of_atoms": 0.4, "formation_energy_eV_per_atom": -0.332, "structure_is_from": "OQMD"}, {"formula": "VMn", "space_group": "Pm-3m", "share_of_atoms": 0.2, "formation_energy_eV_per_atom": -0.224, "structure_is_from": "the Materials Project"}], "energy_above_that_mixture_meV_per_atom": 48}, "run_times": {"relaxation_and_ground_state": ["The learned potential PET-OMat, first guess at the structure, which DFT may not use (6 atoms): 10 s on 4 vCPUs (AMD EPYC).", "r²SCAN single point, 8 runs (spin-polarised): from 27 s (6 atoms, 128 k-points) to 2.4 min (6 atoms, 800 k-points, light settings) on 4 vCPUs (AMD EPYC), summing to 11 min.", "r²SCAN single point, 5 runs (12 atoms, spin-polarised, light settings): from 26 s (294 k-points) to 2.8 min (400 k-points) on 16 vCPUs, summing to 6.3 min.", "r²SCAN relaxation, 5 runs (spin-polarised): from 11 s (6 atoms, 432 k-points, 7 steps) to 61 s (12 atoms, 576 k-points, 4 steps) on 16 vCPUs (AMD EPYC), summing to 1.9 min.", "r²SCAN single point, 18 runs (6 atoms): from 9 s (588 k-points, spin-polarised, light settings) to 25 s (1,152 k-points, spin-polarised) on 4 vCPUs (AMD EPYC), summing to 4.4 min.", "r²SCAN single point, 6 runs (12 atoms, spin-polarised): from 21 s to 32 s (both of those: 400 k-points, light settings) on 16 vCPUs (AMD EPYC), summing to 2.5 min.", "r²SCAN relaxation, 2 runs (12 atoms, 280 k-points, spin-polarised, 7 steps): 3.2 to 3.4 min each on 16 vCPUs (AMD EPYC).", "r²SCAN single point with band energies (6 atoms, 1,152 k-points, bands at 247 k-points, spin-polarised): 15 s on 16 vCPUs (AMD EPYC).", "Together these used 5.7 vCPU-hours."]}}